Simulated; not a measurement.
{"formula": "C4H4N2O3", "space_group": "P2_1/c", "property": "refractive index and optical absorption", "method": {"name": "r²SCAN+rVV10 by independent particles, moved to HSE06's gap, without excitons, local fields, phonons or spin–orbit coupling", "program": "dft", "known_error": "In our tests on three crystals of molecules or rare-gas atoms the refractive index was 6 to 9% too high, partly because their relaxed cells are denser than the measured ones."}, "notes": ["Local fields, which are strong in a molecule or a molecular ion, would lower the index most along its bonds, and can halve the birefringence, though they hardly changed a carbonate's.", "The onsets rest on HSE06's gap, which is too narrow in such crystals, and leave out excitons, which lower a real edge and so take back much of that error, or reverse it. In our two tests, that gap lay 0.3 and 0.4 eV above the measured edge of absorption.", "Coordinates of k are in the reciprocal axes of the conventional cell.", "The remaining notes are on the crystal's structure and ground state.", "In a crystal of molecules, the gap in r²SCAN+rVV10 was typically 35 to 45% narrower than by G₀W₀ in our tests."], "caution": "The crystal's structure or ground state is in some doubt; see the notes after the results.", "values": {"refractive_index_at_long_wavelengths": 1.64, "electronic_permittivity": 2.69, "refractive_index_at_589_nm": 1.66, "refractive_index_at_589_nm_by_polarisation": {"along b": 1.53, "at 3° from c": 1.69, "nearly perpendicular to the bc plane": 1.76}, "birefringence_at_long_wavelengths": 0.21, "birefringence_at_589_nm": 0.224, "abbe_number": 41, "onset_of_direct_absorption_at_1_per_μm_eV": 5.49, "onset_above_band_gap_eV": 0.06, "onset_of_direct_absorption_at_10_per_μm_eV": 6.35, "direct_absorption_at_589_nm_per_μm": 0, "efficiency_of_an_ideal_solar_cell_0.5_μm_thick_by_direct_absorption_percent": 0.0}, "structure": {"cell": {"a": 6.711, "b": 13.722, "c": 6.129, "beta": 116.04}, "sites": [["C", "4e", 0.0248, 0.0744, 0.3004], ["C", "4e", 0.1444, 0.6594, 0.9729], ["C", "4e", 0.3684, 0.6455, 0.1819], ["C", "4e", 0.3704, 0.6106, 0.4139], ["H", "4e", 0.1858, 0.1235, 0.6497], ["H", "4e", 0.1811, 0.5387, 0.5516], ["H", "4e", 0.4566, 0.5907, 0.1264], ["H", "4e", 0.4636, 0.7128, 0.2143], ["O", "4e", 0.1169, 0.701, 0.7868], ["O", "4e", 0.1906, 0.0384, 0.2961], ["O", "4e", 0.465, 0.1125, 0.891], ["N", "4e", 0.033, 0.1184, 0.5044], ["N", "4e", 0.1774, 0.5713, 0.3985]], "relaxed_in": "r²SCAN+rVV10", "starting_structure": "a measured one from the Crystallography Open Database"}, "ground_state": {"method": "r²SCAN+rVV10", "program": "dft", "energy_above_hull_meV_per_atom": 104, "magnetic_order": "none"}, "notes_on_the_results": {"notes": ["Every transition is moved up by 1.31 eV, which makes the least direct gap 5.44 eV, as in HSE06. That is also its band gap, to within 0.02 eV.", "The transition across r²SCAN+rVV10's least direct gap, at a point near k = (0.04, 0, 0.42), is weak: its Kane energy 2|p|²/m is 0.06 eV, as a mean over polarisations. Several states lie at each end, and the Kane energy is summed over those at one end. The first transition at that point whose mean Kane energy is 1 eV or more lies 0.99 eV higher.", "Some polarisation reaches 1 per μm at 5.44 eV, and at 5.66 eV all of them do, a spread of 0.22 eV. The first polarisation lies at 57° from a and the last along b, 90° apart.", "Up to 12 eV, the mean ε₂, smoothed by 0.1 eV, has peaks of 0.24 at 5.8 eV, 5.2 at 6.7 eV and 2.4 at 9.5 eV.", "The remaining notes are on the crystal's structure and ground state.", "Only estimates put some other structures of this formula higher, so one may still be lower. They rest partly on a stored DFT result in the DFT code's r²SCAN, shifted by a fit to the scale of the DFT code's r²SCAN+rVV10, and partly on a structure that a learned potential relaxed, and DFT didn't."]}, "run_times": {"this_property": ["HSE06 single point with band energies (52 atoms, 12 k-points, bands at 8 k-points): 85 s on 16 vCPUs (Intel Xeon).", "r²SCAN+rVV10 single point with independent-particle optics (52 atoms, 40 k-points, 220 bands, k·p interpolation between the k-points): 35 s on 16 vCPUs (Intel Xeon).", "r²SCAN+rVV10 single point with independent-particle optics (52 atoms, 40 k-points, 1 k-point for the optics, 78 empty bands): 30 s on 16 vCPUs (Intel Xeon).", "Together these used 40 vCPU-minutes."]}}